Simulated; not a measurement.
{"formula": "SrPb2SnBr8", "space_group": "P2/m", "property": "refractive index and optical absorption", "method": {"name": "r²SCAN with spin–orbit coupling, by independent particles, with the shift that would give HSE06's gap without the coupling, and without excitons, local fields or phonons", "program": "dft", "known_error": "In our tests it missed 15 measured gaps of compounds of Tl, Pb or Bi by 0.4 eV on average, mostly too low, and eight refractive indices were 4% too high."}, "notes": ["Each transition is smeared by 0.1 eV, which limits how well an onset is placed.", "In our tests on five halides of Tl or Pb, HSE06's gap with the coupling was 0.4 to 1.0 eV narrower than the measured one.", "The remaining notes are on the crystal's structure and ground state.", "Without spin–orbit coupling, the gap in r²SCAN+rVV10 of a halide of Tl or Pb is typically about 10% too narrow.", "With spin–orbit coupling a gap in r²SCAN+rVV10 is usually too narrow, so it needn't be nearer the real one than the gap without."], "caution": "Some of these results are doubtful; see the notes after them.", "structure": {"cell": {"a": 6.804, "b": 8.979, "c": 7.061, "beta": 90.19}, "sites": [["Sr", "1a", 0, 0, 0], ["Pb", "2l", 0.5, 0.2529, 0.5], ["Sn", "1b", 0, 0.5, 0], ["Br", "2m", 0.2473, 0, 0.643], ["Br", "2n", 0.2423, 0.5, 0.6509], ["Br", "4o", 0.2518, 0.2554, 0.1444]], "relaxed_in": "r²SCAN+rVV10", "starting_structure": "a calculated one from the Alexandria database"}, "values": {"refractive_index_at_long_wavelengths": 2.15, "electronic_permittivity": 4.63, "refractive_index_at_589_nm": 2.31, "refractive_index_at_589_nm_by_polarisation": {"along b": 2.3, "at 19° from c": 2.31, "at 19° from a": 2.32}, "birefringence_at_long_wavelengths": 0.022, "birefringence_at_589_nm": 0.026, "abbe_number": null, "onset_of_direct_absorption_at_1_per_μm_eV": 2.81, "onset_above_band_gap_eV": 0.31, "onset_of_direct_absorption_at_10_per_μm_eV": 3.23, "direct_absorption_at_589_nm_per_μm": 0, "efficiency_of_an_ideal_solar_cell_0.5_μm_thick_by_direct_absorption_percent": 6.1}, "ground_state": {"method": "r²SCAN+rVV10", "program": "dft", "energy_above_hull_meV_per_atom": 51, "magnetic_order": "none"}, "notes_on_the_results": {"notes": ["Every transition is moved up by 0.38 eV, which without the coupling would make the least direct gap 3.32 eV, as in HSE06. The coupling narrows r²SCAN's least direct gap by 0.51 eV, to 2.43 eV, which the shift makes 2.81 eV. It narrows r²SCAN's band gap by 0.50 eV, and the same change turns the 2.99 eV in HSE06 into 2.49 eV.", "The polarisations' onsets lie close together: their spread, from where one reaches 1 per μm to where all do, is 0.03 eV.", "Up to 10 eV, the mean ε₂, smoothed by 0.1 eV, has peaks of 5.5 at 4.9 eV and 5.7 at 5.9 eV.", "The mean index rises by 0.1752 from 656 to 486 nm, for an Abbe number of 7.5, which doesn't count, since with phonons the crystal would absorb some of that light across its indirect gap.", "Sunlight (AM1.5G) offers 6.3 mA/cm² above the band gap of 2.49 eV, of which a film 500 nm thick on a mirror, with no reflection at its front, absorbs 3.0 by direct transitions. With only the radiative loss of a perfect absorber with that gap, a film's efficiency would be 6.1%. With so indirect a gap a real film also absorbs with a phonon's help, as silicon does, and could be far more efficient.", "Without the coupling, by the same functional and shift, absorption would reach 1 per μm at 3.32 eV, which is 0.33 eV above its band gap of 2.99 eV; the spread between polarisations would be 0.14 eV; the index at 589 nm would be 2.23; the Abbe number would be 12.0; a film's efficiency would be 1.9%."]}, "run_times": {"this_property": ["r²SCAN single point, 2 runs (12 atoms): 17 s (24 k-points) and 40 s (96 k-points) on 4 vCPUs (Intel Xeon).", "r²SCAN single point with band energies (12 atoms, 24 k-points, bands at 72 k-points): 20 s on 16 vCPUs (Intel Xeon).", "r²SCAN single point with band energies, 3 runs (12 atoms, 24 k-points): from 27 s (bands at 20 k-points) to 32 s (bands at 30 k-points) on 4 vCPUs (Intel Xeon), summing to 87 s.", "HSE06 single point with band energies (12 atoms, 24 k-points, bands at 6 k-points): 24 s on 16 vCPUs (Intel Xeon).", "r²SCAN+SOC single point with band energies (12 atoms, 24 k-points, with a search for the band edges over many further k-points): 18 s on 16 vCPUs (Intel Xeon).", "r²SCAN+SOC single point with independent-particle optics (12 atoms, 84 k-points, 672-point k-mesh for the optics, 266 bands): 11 min on 16 vCPUs (Intel Xeon).", "r²SCAN single point with independent-particle optics (12 atoms, 84 k-points, 672-point k-mesh for the optics, 133 bands): 70 s on 16 vCPUs (Intel Xeon).", "r²SCAN single point with independent-particle optics (12 atoms, 36 k-points, 18-point k-mesh for the optics, 133 bands, k·p interpolation between the k-points): 2.1 min on 4 vCPUs (Intel Xeon).", "Together these used 3.9 vCPU-hours."]}}